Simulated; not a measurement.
{"formula": "Cs4TlPu3O12", "space_group": "I4/mmm", "property": "magnetic ordering temperature, exchange couplings and magnons", "method": {"name": "r²SCAN+U (U = 1 eV on Pu) fit to collinear orders' energies, with a classical Monte Carlo", "program": "The DFT code and UppASD 6.0.2", "known_error": "Our tests had too few crystals with such spins to give its error."}, "notes": ["These values belong to the calculated collinear order, which may well not be the real one, and another order would have others.", "The couplings are from the energies of collinear orders, with the relaxed crystal held. 20 runs were made, in cells of up to 40 atoms. The k-meshes have 12 to 27 points.", "The Curie–Weiss temperature is much rougher than an ordering temperature, and can have the wrong sign where couplings compete.", "With a U the couplings and magnons may still be too strong. Classical spins order too low, which can hide that in the temperature.", "An element's sites are numbered as they come in the structure.", "The remaining notes are on the crystal's structure and ground state.", "With spin–orbit coupling a gap in r²SCAN+U is usually too narrow, so it needn't be nearer the real one than the gap without.", "r²SCAN+U can choose the wrong magnetic order, or give one to a crystal that really has none.", "With a U, an order of the f orbitals can distort a crystal far more than it really does."], "caution": "Some of these results are doubtful; see the notes after them.", "values": {"curie_temperature_K": null}, "structure": {"cell": {"a": 9.021, "c": 8.944}, "sites": [["Cs", "8f", 0.25, 0.25, 0.25], ["Tl", "2a", 0, 0, 0], ["Pu", "2b", 0, 0, 0.5], ["Pu", "4c", 0, 0.5, 0], ["O", "4d", 0, 0.5, 0.25], ["O", "4e", 0, 0, 0.2963], ["O", "8i", 0.2955, 0, 0], ["O", "8j", 0.2274, 0.5, 0]], "relaxed_in": "r²SCAN+U (U = 1 eV on Pu)", "starting_structure": "a calculated one from the Alexandria database"}, "ground_state": {"method": "r²SCAN+U", "program": "dft", "energy_above_hull_meV_per_atom": 58, "magnetic_order": "ferrimagnetic", "kind_of_order_is_decided_in_this_method": false}, "notes_on_the_results": {"notes": ["The fit is too poor for any of the figures below to be given as a value. Such a misfit comes from couplings of more than two spins, from orbitals that are filled differently in different orders, or from longer couplings than could be fitted.", "They are fitted to E = −Σ J e·e over pairs of unit vectors, so a positive J favours parallel spins. There are 7 couplings, out to 8.9 Å, which take in those of longer bonds. Of the couplings, 5 are too small to tell from none, and taken as none. The fit has no separate term for one bond within that reach, at 8.94 Å, so its coupling is either missing or taken in by others. The fit misses the energies by 1.5 meV per spin, where those energies span 12 meV per spin. The spins are Pu2 1.0 and Pu1 3.0 μB, by the orders' net moments. Spin–orbit coupling is left out, and the functional describes the f moments of Pu badly, so what follows may be far from the truth.", "The chief couplings in meV, each with the first atom's number of such neighbours and how their spins lie: Pu2–Pu2 −5.23 (2 at 4.47 Å, opposed); Pu2–Pu1 +2.06 (2 at 4.51 Å, half opposed).", "All of one atom's couplings add up to: Pu2 +10.5, Pu1 0.00 meV. In such a sum each counts as positive where it favours this order. In the model, parallel spins lie 4.2 meV per spin above this order, with the structure held.", "Cooled in UppASD, the model ends in another collinear order, 2.7 meV per spin below this order. That gain is 44.0% of the cooled state's energy. In that state the Pu2–Pu1 pairs at 4.51 Å that are opposed in this order have a mean cosine of +1.00. The gain is under twice what the fit misses its own energies by, so it doesn't show which state is really lower.", "In a classical Monte Carlo (UppASD) the cooled state orders at 29 K, against 50 K in mean field. That state isn't the collinear order that was calculated. The Curie–Weiss temperature is +10 K for these classical spins. In a ferrimagnet the Curie–Weiss temperature describes only the susceptibility far above the transition, and says little about the transition itself.", "With the same couplings, quantum spins that all had one S would have mean-field and Curie–Weiss temperatures (S + 1)/S times as large as these classical ones. But the model's moments differ in size, and if the real spins do too, no such factor holds.", "The remaining notes are on the crystal's structure and ground state.", "The crystal's relaxation began in space group Im-3m with 20 atoms in the primitive cell, and didn't keep that symmetry.", "The ground state's moments on plutonium are the spins alone, without the orbital moments that spin–orbit coupling brings. The real moments on plutonium, and their order, may be quite different, or they may vanish.", "The magnetic order is undecided, since most of the net moment is that of Pu spins, alone or in chains or layers, on which the other spins' couplings largely cancel, and no order was obtained that differs only in that these alternate."]}, "run_times": {"this_property": ["r²SCAN+U single point, 3 runs (20 atoms, 3×3×3 k-mesh, spin-polarised): 1.7 to 1.8 min each on 4 vCPUs (Intel Xeon), summing to 5.2 min.", "r²SCAN+U single point, 17 runs (40 atoms, spin-polarised): from 42 s (12 k-points) to 2.3 min (3×3×3 k-mesh) on 16 vCPUs, summing to 25 min.", "UppASD, classical Heisenberg Monte Carlo temperature scan with the model's ground state (3 spins and 6 couplings per cell, supercells of some thousands of spins): 24 s on 16 vCPUs (AMD EPYC).", "Together these used 7.0 vCPU-hours."]}}